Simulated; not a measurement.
{"formula": "RbCuZrSe3", "space_group": "P2_1/m", "property": "spin–orbit splittings at the band edges", "method": {"name": "r²SCAN with spin–orbit coupling", "program": "dft", "known_error": "In our tests on 11 semiconductors with no atom heavier than tellurium, r²SCAN's split-off energies were typically 5% under the measured ones (in Carrier and Wei, arXiv:cond-mat/0403409), while its gaps are usually too narrow, and its spin splittings have had only one test against measurement (Sakano et al., arXiv:1205.3005)."}, "notes": ["The bands, and so the gap, were made self-consistent with spin–orbit coupling, with no atom moved.", "The crystal has an inversion, which with time reversal keeps every level twofold, so no band's spins are split.", "Coordinates of k are in the reciprocal axes of the conventional cell.", "The remaining notes are on the crystal's structure and ground state.", "r²SCAN+rVV10 puts Cu's and Ag's filled d levels too high, so such a compound's gap is typically 0.6 to 1.1 eV too narrow, and can close."], "caution": "The crystal's structure or ground state is in some doubt; see the notes after the results.", "structure": {"cell": {"a": 8.949, "b": 3.907, "c": 9.623, "beta": 112.61}, "sites": [["Rb", "2e", 0.2273, 0.25, 0.2574], ["Cu", "2e", 0.0832, 0.25, 0.6008], ["Zr", "2e", 0.6896, 0.25, 0.1636], ["Se", "2e", 0.1154, 0.25, 0.8625], ["Se", "2e", 0.5297, 0.25, 0.8519], ["Se", "2e", 0.783, 0.25, 0.4565]], "relaxed_in": "r²SCAN+rVV10", "starting_structure": "a calculated one from the Alexandria database"}, "values": {"r²SCAN_gap_without_the_coupling_eV": 0.44, "r²SCAN_gap_with_the_coupling_eV": 0.43, "valence_top_at": "Γ", "conduction_bottom_at": "zone-boundary point k = (0, 0, 0.5)", "valence_spin_splitting_meV": 0, "valence_spin_splitting_coefficient_α_eV_Å": 0, "conduction_spin_splitting_meV": 0, "conduction_spin_splitting_coefficient_α_eV_Å": 0}, "measured": ["Measured on RbCuZrSe3 (Cmcm): band gap 0.95 eV (diffuse reflectance)."], "ground_state": {"method": "r²SCAN+rVV10", "program": "dft", "energy_above_hull_meV_per_atom": 12, "magnetic_order": "none"}, "notes_on_the_results": {"notes": ["Without the coupling, neither edge is a threefold level that lies clear of the other bands, so no split-off energy is given.", "The remaining notes are on the crystal's structure and ground state.", "The crystal lies 12 meV per atom above another structure of this formula, one from Alexandria in space group Cmcm."]}, "run_times": {"this_property": ["r²SCAN single point, 2 runs (12 atoms): 17 s (36 k-points) and 42 s (120 k-points) on 4 vCPUs (Intel Xeon).", "r²SCAN single point with band energies, 2 runs (12 atoms, 72 k-points): 6 s (bands at 38 k-points) and 13 s (bands at 149 k-points) on 16 vCPUs.", "r²SCAN single point with band energies (12 atoms, 72 k-points, bands at 11 k-points): 31 s on 4 vCPUs (Intel Xeon).", "r²SCAN+SOC single point with band energies (12 atoms, 63 k-points, with a search for the band edges over many further k-points): 14 s on 16 vCPUs (AMD EPYC).", "Together these used 15 vCPU-minutes."]}}